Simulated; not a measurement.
{"formula": "CaPtGaSn", "space_group": "Cmc2_1", "property": "optical response and colour of a metal", "method": {"name": "r²SCAN", "program": "dft", "known_error": "In our tests on 21 metals, its reflectance near 633 nm missed the measured one by 4 percentage points in the median, but by 19 to 28 in copper, TiN and AuAl₂, and in an earlier test by 38 in VN."}, "notes": ["The spectrum is that of independent particles, without local fields or spin–orbit coupling. The free electrons' damping isn't calculated, but taken as 0.1 eV. The transitions between bands are smeared by 0.1 eV, and their lifetimes, which would smooth peaks and dips, are left out.", "A reflectance is a flat surface's at normal incidence, and the colour is that of its mirror reflection in daylight. They and ε are means over polarisations. The film is free-standing and has that mean ε, and the sunlight is AM1.5G. The sphere is far smaller than the wavelength, and a value for a range is a mean over photon energy. The dip is the lowest clear local minimum from 390 to 750 nm, and its place is only rough.", "The lowest plasmon is taken as the first energy at which ε₁ rises through zero with an ε₂ under 2, or under 5 if that zero is sharp. The strongest peak of energy loss can lie far higher. Over 8 eV ε₁ often grazes zero, so the plasmon can be many eV wide, and another zero could have counted. Its energy hasn't been tested against measurement."], "structure": {"cell": {"a": 4.38, "b": 10.661, "c": 7.125}, "sites": [["Ca", "4a", 0, 0.0751, 0], ["Pt", "4a", 0, 0.2079, 0.4768], ["Ga", "4a", 0, 0.3465, 0.7826], ["Sn", "4a", 0, 0.3697, 0.1815]], "relaxed_in": "r²SCAN", "starting_structure": "a calculated one from the Open Quantum Materials Database"}, "values": {"unscreened_plasma_energy_of_free_electrons_eV": 4.49, "least_unscreened_plasma_energy_over_polarisations_eV": 3.95, "polarisation_of_plasmon_and_onset": "along a", "lowest_plasmon_eV": 13.51, "interband_onset_eV": null, "reflectance_percent": {"450 nm": 51, "550 nm": 49, "633 nm": 50, "650 nm": 51}, "permittivity_at_633_nm": {"ε1": -1.4, "ε2": 16}, "dip_in_reflectance": {"wavelength_nm": 490, "reflectance_percent": 45}, "interband_ε2": {"0.5 eV": 37, "0.75 eV": 34, "1 eV": 27, "1.25 eV": 23, "1.5 eV": 20, "2 eV": 15, "3 eV": 12, "5 eV": 7.8}, "plasmonic_quality_−ε1/ε2_at_633_nm": 0.09, "colour_CIELAB": {"L*": 75, "a*": 3, "b*": -1, "C*": 3}, "sunlight_absorbed_by_an_opaque_piece_percent": 43, "daylight_through_a_10_nm_film_percent": 31, "width_of_hyperbolic_range_eV": 0.0, "absorption_of_a_small_sphere_in_water_um2_per_um3": {"400 to 700 nm": 17, "700 to 1350 nm": 6.8}, "mean_interband_ε2_from_800_to_2500_nm": 28}, "ground_state": {"method": "r²SCAN", "program": "dft", "energy_above_hull_meV_per_atom": 0, "magnetic_order": "none"}, "notes_on_the_results": {"notes": ["The free electrons' plasma energy is 4.49 eV (5.2 along a, 3.9 along b and 4.2 along c). The plasmon is given for light polarised along a, where the crystal conducts best. That polarisation's ε₁ first rises through zero at 1.77 eV, but with an ε₂ of 11 that is too damped to count as a plasmon. The lowest zero that is sharp, or has little loss, is the plasmon at 13.51 eV.", "For light polarised along a, the ε₂ of the transitions between bands is already over 1 at 0.3 eV, the lowest energy that is looked at, so no onset is given. A clear window, in which it stays under 1 just above the plasmon, is looked for only where the plasmon lies under 5 eV.", "At 633 nm, by axis, ε is 2.8 + 9.8i along a, −3.6 + 20i along b and −3.4 + 18i along c. Depending on the polarisation, it reflects 37% along a, 57% along b and 56% along c, a contrast of 20 points.", "The absorption of a small sphere of it in water has no strong, clear peak between 0.5 and 5 eV, but rises to 65 μm² per μm³ by 5 eV. The sphere's plasmon needs ε₁ near −3.5 and a small ε₂.", "From 2.60 eV to 4.70 eV, ε₁ is negative for one polarisation and positive for another, and that is the widest of several such stretches. But to count as hyperbolic it has to be larger in size than ε₂ in both, and no such range is 0.05 eV wide. Within that stretch it comes nearest at 2.75 eV, where ε is 4.1 + 17i along a, −4.4 + 17i along b and 0.53 + 15i along c."]}, "run_times": {"this_property": ["r²SCAN single point with independent-particle optics (8 atoms, 360 k-points, 68 empty bands, k·p interpolation between the k-points): 29 min on 4 vCPUs (AMD EPYC)."]}}